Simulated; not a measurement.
{"conductor": "Al3Sc (L12)", "boundary": "Σ3 (22-1)/(001)[1-10] asymmetric tilt boundary", "disorientation_deg": 60.0, "series": ["The resistance of grain boundaries in Al3Sc (L12): the misorientation of the (111) twin, on other planes through [1-10]", "The resistance of the Σ3 (22-1)/(001)[1-10] asymmetric tilt boundary in cubic conductors"], "method": "Landauer transmission at zero bias between two semi-infinite perfect crystals, from plane-wave PAW DFT in our DFT code, in r²SCAN, PBEsol and LAK (the meta-GGA of Lebeda, Aschebrock and Kümmel), all on one structure. The junction's potential comes from a slab of 148 atoms, with about 15 Å or more of each crystal, k-points that span 38 Å or more, a Gaussian smearing of 0.1 eV and no search for lower electronic states. The program then solved that slab again with Fermi–Dirac occupations at 300 K, on k-points that it chose for an error of 1% in the resistance (253 inequivalent ones in r²SCAN, where the table of runs counts the first run's). Each crystal's potential comes from a bulk run of its own. The plane waves fade out smoothly around 330 eV in r²SCAN, 300 eV in PBEsol and 570 eV in LAK. The conductance per area, G, is averaged over the electrons' energies at 300 K, with the atoms at rest, and is summed over 451 inequivalent k-points in r²SCAN, which the program refined. With G₁ and G₂ the perfect crystals' ballistic conductances, the specific resistance is 1/G − (1/G₁ + 1/G₂)/2, a formula that takes the arriving electrons' directions to be randomised. 1 fΩ m² is 10⁻¹⁵ Ω m².", "structure_found_by": "The clean boundary is flat, ordered and at 0 K. 511 trials on interatomic potentials, ranked by the learned potential PET-MAD, proposed its forms, at the crystal's own composition. r²SCAN relaxed the best in a periodic bicrystal, whose boundaries are about 13 Å apart, and this is the lowest that ended soundly, or the simplest that ties with it. It was then set between two perfect crystals at r²SCAN's lattice, which were held at the offset of that bicrystal's grains, and r²SCAN relaxed the 19 Å between them again, in a slab with about 7 Å or more of each.", "tests": "On 15 ordered grain boundaries in 11 conductors, 25 Å of each crystal in the slab changed the resistance by at most 0.5%. Relaxing a region about 10 Å thicker around each of those boundaries changed its resistance by at most 2%. As a second code, SIESTA with TBtrans repeated 200 of our smaller ordered boundaries in PBEsol, on the same structures and by the same formula. Of those, 95 had a guest, and 183 were drawn at random. It gave no result on 2 more. Our DFT code's whole resistance differed from SIESTA's by a median 1.3%, and by at most 20%.", "lab_check": "We found no usable measurement of the resistance of a boundary or fault in such a compound. On elemental metals' clean boundaries this method missed its lab check, as in earlier studies, since real polycrystals resisted up to several times as much.", "results": {"r²SCAN": {"specific_resistance_fOhm_m2": 1.41, "conductance_per_fOhm_m2": 0.3158, "perfect_crystal's_ballistic_conductance_per_fOhm_m2": {"lower grain": 0.558, "upper grain": 0.58}, "percent_of_channels_reflected": {"lower grain": 43.5, "upper grain": 45.6}, "percent_that_must_reflect_for_want_of_a_channel_at_the_same_wavevector_of_this_cell": {"lower grain": 12.0, "upper grain": 15.0}, "program's_estimate_of_the_k_sum's_error_in_the_conductance_percent": 0.6}, "PBEsol": {"specific_resistance_fOhm_m2": 1.39, "conductance_per_fOhm_m2": 0.3186, "perfect_crystal's_ballistic_conductance_per_fOhm_m2": {"lower grain": 0.56, "upper grain": 0.581}, "percent_of_channels_reflected": {"lower grain": 43.1, "upper grain": 45.2}, "percent_that_must_reflect_for_want_of_a_channel_at_the_same_wavevector_of_this_cell": {"lower grain": 12.0, "upper grain": 15.0}, "program's_estimate_of_the_k_sum's_error_in_the_conductance_percent": 0.6}, "LAK": {"specific_resistance_fOhm_m2": 1.43, "conductance_per_fOhm_m2": 0.3141, "perfect_crystal's_ballistic_conductance_per_fOhm_m2": {"lower grain": 0.558, "upper grain": 0.58}, "percent_of_channels_reflected": {"lower grain": 43.7, "upper grain": 45.8}, "percent_that_must_reflect_for_want_of_a_channel_at_the_same_wavevector_of_this_cell": {"lower grain": 12.0, "upper grain": 15.0}, "program's_estimate_of_the_k_sum's_error_in_the_conductance_percent": 0.6}}, "range_across_methods_as_percent_of_their_mean": 2.8, "resistivity_that_one_such_boundary_across_a_line_every_10_nm_would_add_uOhm_cm": {"r²SCAN": 14.1, "PBEsol": 13.9, "LAK": 14.3}, "copper_calculated_likewise": {"boundary": "Σ5 (210)[001] symmetric tilt boundary", "specific_resistance_fOhm_m2": {"r²SCAN": 0.142, "PBEsol": 0.14, "LAK": 0.146}, "this_boundary's_over_that": {"r²SCAN": 9.9, "PBEsol": 9.9, "LAK": 9.8}}, "the_boundary": {"about": "In r²SCAN, for the clean boundary in the periodic bicrystal. A bond joins unlike atoms within 3.61 Å. An atom is disturbed if its neighbours lie, as a root mean square, over a tenth of the shortest bond from their places in either grain.", "lattice_constants_A": [4.087, 4.087, 4.087], "energy_J_m2": 0.881, "excess_volume_A3_per_A2": 0.27, "repeat's_area_A2": 50.1, "the_boundary's_plane_is": "no mirror or glide plane", "disturbed_atoms_per_nm2": 27.9, "net_bonds_missing_per_nm2": 8.0, "shortest_distances_A": {"bicrystal": {"Al–Al": 2.52, "Al–Sc": 2.8, "Sc–Sc": 3.68}, "bulk": {"Al–Al": 2.89, "Al–Sc": 2.89, "Sc–Sc": 4.09}}}, "its_electrons": {"method": "r²SCAN", "percent_reflected_at_0.15_eV_below_the_Fermi_level_at_it_and_0.15_eV_above": [44, 44, 46]}, "structure": {"repeat_in_the_plane_A": [[5.7793, 0.0, 0.0], [-2.8897, 8.669, 0.0]], "lower_crystal": {"fills_the_heights_below_A": 3.207, "vectors_A": [[5.7793, 0.0, 0.0], [2.8897, 8.669, 0.0], [0.0, 3.8529, 1.3622]], "atoms_A": [["Sc", 1.445, 2.408, 5.59], ["Al", 0.0, 0.0, 6.272], ["Al", 2.89, 0.0, 6.272], ["Al", 1.445, 1.445, 8.315]]}, "atoms_between_A": [["Al", 2.893, 0.968, 3.558], ["Al", -0.003, 0.968, 3.558], ["Al", 1.445, 7.228, 4.233], ["Sc", -1.445, 7.23, 4.226], ["Al", 2.889, 4.814, 4.904], ["Al", 0.001, 4.814, 4.904], ["Al", 4.335, 2.402, 5.599], ["Sc", 1.445, 2.403, 5.61], ["Al", 2.894, 0.005, 6.283], ["Al", -0.005, 0.005, 6.283], ["Al", -1.445, 6.276, 6.937], ["Sc", 1.445, 6.26, 6.948], ["Al", 2.889, 3.84, 7.626], ["Al", 0.001, 3.84, 7.626], ["Al", 1.445, 1.451, 8.372], ["Sc", 4.335, 1.458, 8.369], ["Al", 0.003, 7.721, 8.989], ["Al", 2.887, 7.721, 8.989], ["Sc", -1.445, 5.267, 9.599], ["Al", 1.445, 5.263, 9.641], ["Al", 2.895, 2.92, 10.442], ["Al", -0.005, 2.92, 10.442], ["Sc", 1.445, 0.526, 11.168], ["Al", 4.335, 0.542, 11.212], ["Al", 0.024, 6.692, 11.515], ["Al", 2.865, 6.692, 11.515], ["Al", -1.445, 4.478, 12.408], ["Sc", 1.445, 4.46, 12.506], ["Al", -0.075, 2.202, 13.203], ["Al", 2.964, 2.202, 13.203], ["Al", 0.023, 8.216, 13.522], ["Al", 2.866, 8.216, 13.522], ["Sc", 4.335, 3.854, 15.257], ["Al", 1.445, 3.87, 15.404], ["Al", 4.335, 0.987, 15.406], ["Sc", 1.445, 1.019, 15.415], ["Sc", 1.445, 6.715, 15.419], ["Al", -1.445, 6.768, 15.421], ["Al", -0.008, 5.304, 17.401], ["Al", 2.898, 5.304, 17.401], ["Al", 2.901, 2.454, 17.404], ["Al", -0.011, 2.454, 17.404], ["Al", -0.004, 8.209, 17.434], ["Al", 2.894, 8.209, 17.434], ["Al", 1.445, 3.889, 19.464], ["Sc", 1.445, 1.0, 19.466], ["Al", -1.445, 6.774, 19.47], ["Sc", 1.445, 6.772, 19.466], ["Al", 4.335, 0.997, 19.468], ["Sc", 4.335, 3.887, 19.47], ["Al", 2.89, 5.332, 21.515], ["Al", -0.001, 5.332, 21.515], ["Al", 0.002, 2.443, 21.517], ["Al", 2.888, 2.443, 21.517], ["Al", 0.0, 8.221, 21.518], ["Al", 2.89, 8.221, 21.518]], "upper_crystal": {"fills_the_heights_above_A": 22.545, "vectors_A": [[-2.8897, -2.8897, 0.0], [2.8897, -2.8897, 0.0], [0.0, 0.0, 4.0866]], "atoms_A": [["Sc", 1.445, 6.778, 19.48], ["Al", 2.89, 5.333, 21.524], ["Al", 0.0, 5.333, 21.524], ["Al", 1.445, 3.888, 19.48]]}}, "run_times": ["r²SCAN relaxation between two leads, in our DFT code (100 atoms): 12 s on one H200.", "r²SCAN transmission in our DFT code (148 atoms): 178 s on one H200.", "PBEsol transmission in our DFT code (148 atoms): 148 s on one H200.", "LAK transmission in our DFT code (148 atoms): 322 s on one H200."]}